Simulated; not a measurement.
{"material": "amorphous Y₀.₈Sr₀.₂O₁.₄ on Si", "family": "amorphous insulators on silicon, germanium and other cubic channels", "design": {"channel": "Si", "host": "Y", "guest": "Sr", "share": 0.2, "nitrogen": 0}, "what": "one periodic stack of amorphous Y₀.₈Sr₀.₂O₁.₄ and Si(001), with two interfaces", "formula": "Sr9Y36O79Si88", "method": "A stack is periodic, with two abrupt interfaces on Si(001), and has no native oxide, interlayer, hydrogen or fixed charge. The insulator has just enough extra anions to take the electrons of the faces' cut bonds. The insulator was melted and quenched between the faces by the learned potential PET-MAD, with every mass set to 25 u, under restraints that keep the channel whole, its back bonds free of anions, the anions apart and the film unpolarised. Then r²SCAN relaxed it for up to about eight steps at one k-point, with the channel's inner planes held, and lined up the two sides by the potentials at their atoms. The insulator's edges are medians over 6 cells of the glass alone, which PET-MAD quenched and r²SCAN relaxed. They are from PBE0 with 1/ε∞ of exact exchange, in one snapshot of PET-MAD's zero-point and 300 K vibrations. The channel's edges are HSE06's at r²SCAN's lattice, with the valence edge raised as spin–orbit coupling raises r²SCAN's. The code is our DFT code, but for the channel's lattice and spin–orbit shift and the glass's ε∞, which are VASP's.", "check_against_measurements": {"summary": "This method failed its check, against internal photoemission from one group on 12 channels and photoemission from seven groups on silicon. Between channels, a change in the insulator's conduction edge over the channel's valence edge was 0.68 eV off (root mean square), where 0.5 was allowed and predicting no change gives 0.70. A change of insulator was 0.69 eV off for electrons, against 0.64, and 0.87 for holes, against 0.92. Without silica, both were about twice as far off as predicting no change. Against internal photoemission, the conduction edges of insulators other than silica lay 0.5 eV too low on silicon, on average, and 0.5 eV too high on germanium. Barriers for holes were 0.7 eV too high on average, and Al₂O₃'s and HfO₂'s on silicon 0.9 to 2.3 eV too high. Nine of the alloy channels weren't compared, SiGe among them. The channel's gap, which the barrier for electrons subtracts, is unchecked, as are the density, the permittivity and the bonds.", "properties": {}}, "caveats": ["The potential feels no long-range field, and it sets where the ions near the interface end up, and so the interface's dipole. Melting eight pairs again in r²SCAN moved their mean barriers by up to 0.7 eV, and the standard errors leave that out.", "A stack has a gap if r²SCAN gives it over 0.3 eV at its one k-point. The others are averaged in, and the mean is unsound if they are the majority.", "By our own rule, a cell is partly crystallised if its cations' strongest Bragg peak is over half a perfect crystal's. Glassy ones have 0.15 to 0.4 of it, and some lie between.", "The hybrid's gaps of these glasses can miss those of real films by about 2 eV either way. Silica's is 9.9 eV against a measured 8.9 (Afanas'ev and Stesmans, 2000)."], "against_photoemission": "This very pair wasn't compared. In the check's Y₂O₃ on Si, the insulator's conduction edge over the channel's valence edge is 0.13 eV below the median of 2 series of measurements (whose values span 0.4 eV), and the barrier for holes is 0.14 eV below the median of 2 series of measurements (whose values span 0.8 eV). This design may miss by another amount.", "this_stack": {"electron_barrier_ev": 0.967, "hole_barrier_ev": 3.217, "r2scan_gap_at_one_k_point_ev": 1.088}, "mean_of_all_stacks": {"electron_barrier_ev": 1.334, "hole_barrier_ev": 2.851, "percent_with_a_gap": 100.0}, "partly_crystallised": false, "strongest_bragg_peak_of_the_cations": 0.282, "mean_atom_of_the_channel_faces": {"bonds_to_insulator_anions": 2.125, "bonds_to_insulator_cations": 0.0, "bonds_along_the_face": 0.0, "share_with_under_four_bonds": 0.0}, "largest_force_left_ev_angstrom": 0.299, "quench_ps": 13.8, "structure_from_learned_potential": {"lattice_angstrom": [[10.88, 0.0, 0.0], [0.0, 10.88, 0.0], [0.0, 0.0, 32.015]], "sites_fractional": [["Si", 0.0198, 0.0356, 0.4257], ["Si", 0.2416, 0.2575, 0.4246], ["Si", 0.0142, 0.5207, 0.4227], ["Si", 0.2104, 0.7378, 0.4236], ["Si", 0.5239, 0.0169, 0.425], ["Si", 0.7347, 0.2204, 0.4258], ["Si", 0.4783, 0.4753, 0.4246], ["Si", 0.7385, 0.7713, 0.4349], ["Si", 0.1231, 0.381, 0.3802], ["Si", 0.3771, 0.1295, 0.3853], ["Si", 0.1109, 0.8795, 0.3821], ["Si", 0.372, 0.6301, 0.3854], ["Si", 0.6279, 0.3716, 0.3854], ["Si", 0.873, 0.1238, 0.3806], ["Si", 0.6242, 0.874, 0.3822], ["Si", 0.8629, 0.636, 0.3881], ["Si", 0.9986, 0.2519, 0.3393], ["Si", 0.2515, 0.0003, 0.3418], ["Si", 0.9908, 0.7486, 0.3408], ["Si", 0.2528, 0.5038, 0.3398], ["Si", 0.5011, 0.2507, 0.3409], ["Si", 0.7495, 0.9965, 0.3394], ["Si", 0.4977, 0.7501, 0.3407], ["Si", 0.751, 0.502, 0.3428], ["Si", 0.125, 0.125, 0.2973], ["Si", 0.375, 0.375, 0.2973], ["Si", 0.125, 0.625, 0.2973], ["Si", 0.375, 0.875, 0.2973], ["Si", 0.625, 0.125, 0.2973], ["Si", 0.875, 0.375, 0.2973], ["Si", 0.625, 0.625, 0.2973], ["Si", 0.875, 0.875, 0.2973], ["Si", 0.0, 0.0, 0.2549], ["Si", 0.25, 0.25, 0.2549], ["Si", 0.0, 0.5, 0.2549], ["Si", 0.25, 0.75, 0.2549], ["Si", 0.5, 0.0, 0.2549], ["Si", 0.75, 0.25, 0.2549], ["Si", 0.5, 0.5, 0.2549], ["Si", 0.75, 0.75, 0.2549], ["Si", 0.125, 0.375, 0.2124], ["Si", 0.375, 0.125, 0.2124], ["Si", 0.125, 0.875, 0.2124], ["Si", 0.375, 0.625, 0.2124], ["Si", 0.625, 0.375, 0.2124], ["Si", 0.875, 0.125, 0.2124], ["Si", 0.625, 0.875, 0.2124], ["Si", 0.875, 0.625, 0.2124], ["Si", 0.0, 0.25, 0.1699], ["Si", 0.25, 0.0, 0.1699], ["Si", 0.0, 0.75, 0.1699], ["Si", 0.25, 0.5, 0.1699], ["Si", 0.5, 0.25, 0.1699], ["Si", 0.75, 0.0, 0.1699], ["Si", 0.5, 0.75, 0.1699], ["Si", 0.75, 0.5, 0.1699], ["Si", 0.125, 0.125, 0.1274], ["Si", 0.375, 0.375, 0.1274], ["Si", 0.125, 0.625, 0.1274], ["Si", 0.375, 0.875, 0.1274], ["Si", 0.625, 0.125, 0.1274], ["Si", 0.875, 0.375, 0.1274], ["Si", 0.625, 0.625, 0.1274], ["Si", 0.875, 0.875, 0.1274], ["Si", 0.9922, 0.0088, 0.0845], ["Si", 0.2443, 0.2571, 0.0837], ["Si", 0.0045, 0.4971, 0.0847], ["Si", 0.2517, 0.7505, 0.0854], ["Si", 0.5003, 0.9995, 0.0834], ["Si", 0.756, 0.2461, 0.0818], ["Si", 0.504, 0.4992, 0.0862], ["Si", 0.7507, 0.7465, 0.0854], ["Si", 0.1159, 0.3735, 0.0382], ["Si", 0.3734, 0.1307, 0.0426], ["Si", 0.1188, 0.8784, 0.0472], ["Si", 0.3887, 0.6324, 0.0446], ["Si", 0.6289, 0.3764, 0.0424], ["Si", 0.8791, 0.127, 0.0325], ["Si", 0.6246, 0.8652, 0.042], ["Si", 0.8758, 0.6192, 0.043], ["Si", 0.0096, 0.1736, 0.9683], ["Si", 0.2283, 0.0136, 0.0057], ["Si", 0.9848, 0.7669, 0.0045], ["Si", 0.2742, 0.4927, 0.0077], ["Si", 0.4781, 0.2809, 0.0015], ["Si", 0.7643, 0.961, 0.9985], ["Si", 0.5315, 0.7201, 0.9958], ["Si", 0.7389, 0.5104, 0.9978], ["Y", 0.5094, 0.2901, 0.6026], ["Y", 0.575, 0.854, 0.8905], ["O", 0.3794, 0.8444, 0.6209], ["O", 0.1457, 0.085, 0.8443], ["Sr", 0.9227, 0.8785, 0.906], ["Y", 0.5365, 0.9184, 0.7732], ["O", 0.5025, 0.6074, 0.7209], ["O", 0.4794, 0.7579, 0.9499], ["O", 0.8186, 0.8783, 0.4566], ["O", 0.5073, 0.506, 0.4749], ["Y", 0.7129, 0.1062, 0.8296], ["O", 0.4006, 0.3687, 0.7561], ["O", 0.8787, 0.8638, 0.9866], ["O", 0.8411, 0.9599, 0.833], ["O", 0.2244, 0.1612, 0.7456], ["O", 0.0113, 0.8773, 0.5969], ["Y", 0.4283, 0.767, 0.4932], ["O", 0.1887, 0.0255, 0.6613], ["O", 0.9364, 0.0924, 0.934], ["Y", 0.7349, 0.5497, 0.8842], ["O", 0.7241, 0.8632, 0.7494], ["O", 0.0117, 0.5353, 0.7378], ["O", 0.1343, 0.1341, 0.4251], ["O", 0.6371, 0.1099, 0.4429], ["Y", 0.6525, 0.5676, 0.5258], ["Y", 0.3318, 0.4319, 0.5004], ["O", 0.2812, 0.6122, 0.5207], ["Y", 0.3236, 0.6692, 0.5865], ["Y", 0.3781, 0.4217, 0.9128], ["Y", 0.7923, 0.7724, 0.8098], ["Y", 0.3927, 0.4591, 0.6873], ["O", 0.0704, 0.3797, 0.8167], ["O", 0.6529, 0.7029, 0.4697], ["Y", 0.3126, 0.0374, 0.6055], ["O", 0.9392, 0.5367, 0.8884], ["Sr", 0.6954, 0.5513, 0.6828], ["O", 0.5266, 0.5001, 0.8778], ["Y", 0.2213, 0.9005, 0.8422], ["O", 0.0386, 0.3886, 0.5451], ["O", 0.0212, 0.2578, 0.6313], ["O", 0.3664, 0.8863, 0.8867], ["O", 0.5946, 0.0603, 0.8812], ["O", 0.7479, 0.7454, 0.8855], ["Y", 0.8565, 0.3855, 0.5796], ["Y", 0.0315, 0.5323, 0.6638], ["O", 0.1848, 0.4656, 0.8932], ["O", 0.3147, 0.2468, 0.6365], ["O", 0.9957, 0.7344, 0.8097], ["O", 0.3635, 0.3772, 0.432], ["Sr", 0.2488, 0.0253, 0.4952], ["O", 0.469, 0.9284, 0.7099], ["O", 0.2925, 0.9337, 0.9694], ["O", 0.7952, 0.4537, 0.9548], ["O", 0.5522, 0.3568, 0.6679], ["O", 0.9913, 0.2621, 0.7296], ["Y", 0.7943, 0.031, 0.5005], ["Sr", 0.0046, 0.0902, 0.7825], ["O", 0.5647, 0.1191, 0.7828], ["Y", 0.035, 0.5039, 0.9449], ["O", 0.7468, 0.9136, 0.5545], ["O", 0.8378, 0.5987, 0.5583], ["O", 0.2273, 0.5934, 0.7903], ["Y", 0.5547, 0.8923, 0.5813], ["Y", 0.0475, 0.8759, 0.6668], ["Y", 0.2684, 0.7623, 0.9368], ["O", 0.9742, 0.4566, 0.4663], ["O", 0.742, 0.3739, 0.7322], ["Y", 0.178, 0.4119, 0.7604], ["O", 0.6951, 0.9844, 0.9546], ["Y", 0.9908, 0.0809, 0.594], ["O", 0.6353, 0.6144, 0.9844], ["Sr", 0.0486, 0.6037, 0.5215], ["Sr", 0.3562, 0.179, 0.8072], ["O", 0.8565, 0.4336, 0.6466], ["Y", 0.1148, 0.2729, 0.8741], ["Y", 0.0021, 0.2657, 0.4928], ["O", 0.6906, 0.1357, 0.6957], ["O", 0.6662, 0.8141, 0.6372], ["Y", 0.428, 0.7544, 0.6789], ["O", 0.1512, 0.5492, 0.6068], ["O", 0.1928, 0.4217, 0.691], ["O", 0.0516, 0.7158, 0.9626], ["O", 0.6602, 0.3959, 0.5664], ["O", 0.8308, 0.2589, 0.8254], ["O", 0.5206, 0.2491, 0.954], ["O", 0.3674, 0.3665, 0.5609], ["Y", 0.8715, 0.4117, 0.7834], ["O", 0.5753, 0.7908, 0.8237], ["O", 0.3695, 0.8942, 0.5424], ["Y", 0.1866, 0.3429, 0.5908], ["O", 0.9295, 0.7099, 0.6618], ["O", 0.5249, 0.6944, 0.5521], ["O", 0.1164, 0.626, 0.4403], ["O", 0.1435, 0.7599, 0.8835], ["O", 0.8827, 0.1789, 0.5481], ["O", 0.4699, 0.9546, 0.4667], ["Y", 0.2663, 0.9693, 0.7259], ["Y", 0.099, 0.7107, 0.7527], ["O", 0.2141, 0.2731, 0.4773], ["O", 0.8083, 0.2406, 0.4692], ["Y", 0.8546, 0.2488, 0.6828], ["O", 0.3731, 0.387, 0.9885], ["O", 0.1439, 0.1143, 0.9799], ["O", 0.5061, 0.0898, 0.5945], ["O", 0.7567, 0.5581, 0.8145], ["O", 0.0694, 0.9145, 0.7387], ["O", 0.3376, 0.9419, 0.7894], ["O", 0.418, 0.588, 0.6374], ["Sr", 0.7276, 0.1928, 0.9337], ["O", 0.2281, 0.7669, 0.6984], ["Y", 0.7236, 0.9454, 0.6872], ["Y", 0.1589, 0.2185, 0.6833], ["Y", 0.0923, 0.5889, 0.8473], ["O", 0.9927, 0.0449, 0.4772], ["O", 0.9004, 0.0254, 0.661], ["Y", 0.8395, 0.7738, 0.5968], ["Y", 0.5796, 0.2609, 0.7302], ["Sr", 0.4909, 0.5688, 0.7984], ["O", 0.1709, 0.1252, 0.5654], ["Sr", 0.398, 0.0852, 0.9223], ["O", 0.318, 0.2558, 0.8811], ["O", 0.2488, 0.562, 0.9626], ["O", 0.2484, 0.8142, 0.4647], ["O", 0.0396, 0.2992, 0.9413]]}, "structure_after_r2scan": {"lattice_angstrom": [[10.88, 0.0, 0.0], [0.0, 10.88, 0.0], [0.0, 0.0, 32.015]], "sites_fractional": [["Si", 0.0217, 0.0322, 0.4245], ["Si", 0.244, 0.2575, 0.4243], ["Si", 0.0145, 0.5172, 0.4227], ["Si", 0.2139, 0.7322, 0.4255], ["Si", 0.5226, 0.0138, 0.4219], ["Si", 0.7344, 0.2149, 0.4252], ["Si", 0.4831, 0.4683, 0.4229], ["Si", 0.7345, 0.7677, 0.4336], ["Si", 0.1239, 0.3803, 0.3801], ["Si", 0.3755, 0.1283, 0.3844], ["Si", 0.1165, 0.8752, 0.383], ["Si", 0.375, 0.6277, 0.3864], ["Si", 0.6314, 0.3674, 0.384], ["Si", 0.873, 0.12, 0.3802], ["Si", 0.625, 0.8721, 0.3806], ["Si", 0.8629, 0.6332, 0.3886], ["Si", 0.9986, 0.2511, 0.3394], ["Si", 0.2508, 0.9991, 0.3414], ["Si", 0.9915, 0.7481, 0.3413], ["Si", 0.2535, 0.5038, 0.3399], ["Si", 0.5002, 0.2493, 0.3402], ["Si", 0.7493, 0.9955, 0.3384], ["Si", 0.4968, 0.7485, 0.3403], ["Si", 0.7521, 0.5018, 0.3421], ["Si", 0.125, 0.125, 0.2973], ["Si", 0.375, 0.375, 0.2973], ["Si", 0.125, 0.625, 0.2973], ["Si", 0.375, 0.875, 0.2973], ["Si", 0.625, 0.125, 0.2973], ["Si", 0.875, 0.375, 0.2973], ["Si", 0.625, 0.625, 0.2973], ["Si", 0.875, 0.875, 0.2973], ["Si", 0.0, 0.0, 0.2549], ["Si", 0.25, 0.25, 0.2549], ["Si", 0.0, 0.5, 0.2549], ["Si", 0.25, 0.75, 0.2549], ["Si", 0.5, 0.0, 0.2549], ["Si", 0.75, 0.25, 0.2549], ["Si", 0.5, 0.5, 0.2549], ["Si", 0.75, 0.75, 0.2549], ["Si", 0.125, 0.375, 0.2124], ["Si", 0.375, 0.125, 0.2124], ["Si", 0.125, 0.875, 0.2124], ["Si", 0.375, 0.625, 0.2124], ["Si", 0.625, 0.375, 0.2124], ["Si", 0.875, 0.125, 0.2124], ["Si", 0.625, 0.875, 0.2124], ["Si", 0.875, 0.625, 0.2124], ["Si", 0.0, 0.25, 0.1699], ["Si", 0.25, 0.0, 0.1699], ["Si", 0.0, 0.75, 0.1699], ["Si", 0.25, 0.5, 0.1699], ["Si", 0.5, 0.25, 0.1699], ["Si", 0.75, 0.0, 0.1699], ["Si", 0.5, 0.75, 0.1699], ["Si", 0.75, 0.5, 0.1699], ["Si", 0.125, 0.125, 0.1274], ["Si", 0.375, 0.375, 0.1274], ["Si", 0.125, 0.625, 0.1274], ["Si", 0.375, 0.875, 0.1274], ["Si", 0.625, 0.125, 0.1274], ["Si", 0.875, 0.375, 0.1274], ["Si", 0.625, 0.625, 0.1274], ["Si", 0.875, 0.875, 0.1274], ["Si", 0.9927, 0.0062, 0.0839], ["Si", 0.2454, 0.2551, 0.0831], ["Si", 0.0072, 0.4951, 0.0851], ["Si", 0.2521, 0.75, 0.0855], ["Si", 0.5011, 0.9977, 0.0836], ["Si", 0.7573, 0.2436, 0.0815], ["Si", 0.5045, 0.4981, 0.0865], ["Si", 0.7523, 0.7451, 0.0861], ["Si", 0.1134, 0.3704, 0.0378], ["Si", 0.3733, 0.1244, 0.0417], ["Si", 0.1184, 0.8742, 0.0464], ["Si", 0.3857, 0.6284, 0.0447], ["Si", 0.6293, 0.3741, 0.0429], ["Si", 0.8764, 0.1207, 0.031], ["Si", 0.6243, 0.8617, 0.0433], ["Si", 0.8772, 0.6164, 0.0444], ["Si", 0.0042, 0.1598, 0.9671], ["Si", 0.2249, 0.0101, 0.004], ["Si", 0.9845, 0.76, 0.004], ["Si", 0.2724, 0.488, 0.0078], ["Si", 0.4794, 0.2768, 0.0022], ["Si", 0.7631, 0.9511, 0.9984], ["Si", 0.5321, 0.7158, 0.9986], ["Si", 0.74, 0.5104, 0.9996], ["Y", 0.5146, 0.2697, 0.608], ["Y", 0.591, 0.8572, 0.898], ["O", 0.3875, 0.7974, 0.615], ["O", 0.1631, 0.0703, 0.8401], ["Sr", 0.9398, 0.8578, 0.9058], ["Y", 0.5349, 0.8663, 0.7681], ["O", 0.5064, 0.6049, 0.728], ["O", 0.4804, 0.7586, 0.953], ["O", 0.8133, 0.8743, 0.4561], ["O", 0.5234, 0.4857, 0.4731], ["Y", 0.7045, 0.0528, 0.825], ["O", 0.4516, 0.3419, 0.7631], ["O", 0.8765, 0.854, 0.9856], ["O", 0.8705, 0.9412, 0.8315], ["O", 0.247, 0.1371, 0.7444], ["O", 0.0319, 0.8514, 0.5914], ["Y", 0.436, 0.7622, 0.4945], ["O", 0.2051, 0.9965, 0.6596], ["O", 0.9401, 0.0702, 0.9328], ["Y", 0.7339, 0.5449, 0.8897], ["O", 0.7311, 0.8298, 0.7485], ["O", 0.0245, 0.5143, 0.735], ["O", 0.1273, 0.1413, 0.426], ["O", 0.6327, 0.1077, 0.4416], ["Y", 0.6653, 0.5534, 0.5228], ["Y", 0.351, 0.4164, 0.5007], ["O", 0.2988, 0.5951, 0.5203], ["Y", 0.3591, 0.6011, 0.5879], ["Y", 0.3787, 0.4086, 0.9151], ["Y", 0.8031, 0.7571, 0.8111], ["Y", 0.4176, 0.4365, 0.6994], ["O", 0.049, 0.3509, 0.8183], ["O", 0.6469, 0.6996, 0.4684], ["Y", 0.3252, 0.0061, 0.6016], ["O", 0.938, 0.5274, 0.8876], ["Sr", 0.7009, 0.5352, 0.6745], ["O", 0.5245, 0.4957, 0.8816], ["Y", 0.2383, 0.8834, 0.8425], ["O", 0.0479, 0.3739, 0.5437], ["O", 0.0377, 0.2282, 0.6316], ["O", 0.3812, 0.8794, 0.8867], ["O", 0.6054, 0.0634, 0.8825], ["O", 0.755, 0.737, 0.8888], ["Y", 0.8633, 0.3714, 0.5768], ["Y", 0.052, 0.5121, 0.6629], ["O", 0.182, 0.4412, 0.8939], ["O", 0.3241, 0.2145, 0.6309], ["O", 0.9986, 0.6983, 0.8069], ["O", 0.3659, 0.3732, 0.4308], ["Sr", 0.2577, 0.0177, 0.4927], ["O", 0.4711, 0.9046, 0.7047], ["O", 0.2795, 0.9296, 0.9657], ["O", 0.801, 0.4582, 0.9563], ["O", 0.5597, 0.3154, 0.6749], ["O", 0.0179, 0.2407, 0.7272], ["Y", 0.7985, 0.024, 0.5002], ["Sr", 0.0077, 0.0647, 0.7807], ["O", 0.5533, 0.0673, 0.7789], ["Y", 0.0312, 0.4898, 0.9449], ["O", 0.7606, 0.9033, 0.555], ["O", 0.8476, 0.5839, 0.5562], ["O", 0.2284, 0.5498, 0.791], ["Y", 0.5705, 0.8708, 0.5821], ["Y", 0.067, 0.8439, 0.6624], ["Y", 0.2745, 0.7514, 0.9377], ["O", 0.9756, 0.4495, 0.466], ["O", 0.7655, 0.3722, 0.7264], ["Y", 0.1555, 0.3785, 0.7594], ["O", 0.6887, 0.9703, 0.9546], ["Y", 0.999, 0.0546, 0.5914], ["O", 0.6364, 0.6126, 0.9844], ["Sr", 0.0662, 0.5928, 0.5224], ["Sr", 0.3736, 0.1669, 0.8072], ["O", 0.875, 0.4158, 0.6434], ["Y", 0.1223, 0.2509, 0.8752], ["Y", 0.0069, 0.2564, 0.4901], ["O", 0.7353, 0.1109, 0.7026], ["O", 0.6807, 0.7872, 0.6369], ["Y", 0.43, 0.7285, 0.6764], ["O", 0.1746, 0.5143, 0.6078], ["O", 0.2202, 0.3944, 0.6938], ["O", 0.05, 0.7072, 0.9616], ["O", 0.6664, 0.3853, 0.5679], ["O", 0.782, 0.224, 0.8014], ["O", 0.5228, 0.2477, 0.9542], ["O", 0.3808, 0.3745, 0.5653], ["Y", 0.8576, 0.4019, 0.7854], ["O", 0.6156, 0.8413, 0.8291], ["O", 0.3988, 0.9053, 0.5411], ["Y", 0.1944, 0.3108, 0.5873], ["O", 0.9456, 0.6822, 0.6561], ["O", 0.5382, 0.6757, 0.5508], ["O", 0.1163, 0.6221, 0.4405], ["O", 0.1583, 0.7411, 0.8811], ["O", 0.8932, 0.1661, 0.5471], ["O", 0.4651, 0.9439, 0.4614], ["Y", 0.2735, 0.9451, 0.7249], ["Y", 0.1203, 0.6867, 0.7534], ["O", 0.2255, 0.2655, 0.4779], ["O", 0.8083, 0.2338, 0.469], ["Y", 0.8752, 0.2403, 0.6826], ["O", 0.3724, 0.3812, 0.9896], ["O", 0.1444, 0.1159, 0.9788], ["O", 0.5206, 0.0669, 0.5997], ["O", 0.7416, 0.5425, 0.8178], ["O", 0.0787, 0.8898, 0.7354], ["O", 0.3309, 0.8578, 0.7841], ["O", 0.4626, 0.5458, 0.6435], ["Sr", 0.7286, 0.1782, 0.9332], ["O", 0.2308, 0.7302, 0.694], ["Y", 0.7408, 0.9196, 0.6869], ["Y", 0.1837, 0.1927, 0.6807], ["Y", 0.0976, 0.5662, 0.8474], ["O", 0.9947, 0.0349, 0.4761], ["O", 0.909, 0.9767, 0.6531], ["Y", 0.8544, 0.7584, 0.5954], ["Y", 0.6195, 0.2319, 0.7377], ["Sr", 0.4985, 0.5321, 0.8025], ["O", 0.1811, 0.1033, 0.5631], ["Sr", 0.404, 0.0777, 0.9244], ["O", 0.3249, 0.242, 0.8817], ["O", 0.248, 0.5524, 0.9613], ["O", 0.2499, 0.8018, 0.4684], ["O", 0.0218, 0.2851, 0.9387]]}, "definitions": "The barrier for holes is the channel's valence edge less the insulator's, and that for electrons is the insulator's conduction edge less the channel's. By our own rule, the glass's valence edge passes over one filled level for every 20 anions, which in oxides usually puts it 0.2 to 0.7 eV under the highest, and with nitrogen can put it further. Its conduction edge passes over up to as many empty levels that are spread over fewer than ten atoms.", "run_times": ["r²SCAN and HSE06 on the channel's crystal in our DFT code (8 atoms): 26 s on 16 vCPUs (Intel Xeon).", "melt, quench and vibrations of the glass with PET-MAD, 6 runs (96 atoms): 1,679 to 1,989 s each on 4 vCPUs (AMD EPYC).", "r²SCAN relaxation of the glass in our DFT code, 6 runs (96 atoms): 78 to 909 s each on 16 vCPUs (AMD EPYC, Intel Xeon).", "levels of the glass in our DFT code, once with HSE06 and twice with dielectric-dependent PBE0, 6 runs (96 atoms): 176 to 402 s each on 16 vCPUs (AMD EPYC).", "melt and quench of the insulator on the channel with PET-MAD, 10 runs (212 atoms): 587 to 1,055 s each on 16 vCPUs (AMD EPYC, Intel Xeon).", "r²SCAN relaxation of the stack in our DFT code, 10 runs (212 atoms): 117 to 245 s each on 16 vCPUs (AMD EPYC, Intel Xeon)."]}